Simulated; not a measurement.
{"formula": "NbCuGe", "space_group": "P4/nmm", "property": "orbital make-up of the electronic states", "method": {"name": "r²SCAN, with Löwdin's projections of the states", "program": "our DFT code", "known_error": "In our tests on 61 crystals, our DFT code and VASP agreed within 0.05 eV on a centre and 1 point on a share nine times in ten, but another choice of orbitals often changes a share by 10 to 60% of itself, and typically moves a centre by 0.1 eV, or by 0.3 for an early metal's d and 0.7 for a metal's p."}, "notes": ["Our DFT code projects the states on free atoms' orbitals, made orthogonal by Löwdin's method, and our own script averages over energy, so counts and shares are approximate.", "A shell's centre is the mean energy of the middle 80% of its filled states, over all its element's atoms, and its marks are the means around their 10% and 90% points. Its count includes its share of the bonds, so a formally empty shell has one too.", "Energies are from the Fermi level, and states are counted down to −12 eV, or −17 for Nb 4d, Ge 4s and Ge 4p. A shell may have gaps between its marks, so its centre is a mean and needn't be a level. Weight in a distant band can pull a mark far out, and the centre too.", "Densities of states are of both spins, and are converged to about 5%, except beside narrow peaks and in dips. Those at the Fermi level are averaged over about 0.1 eV, so beside a steep edge they take in its tail.", "The rest of the states lies in shells that aren't named, such as most elements' outer s, or in no orbital, as between the atoms. Most metals' empty p shells aren't projected on, so their neighbours' counts and shares take in part of that weight."], "structure": {"origin_choice": 2, "cell": {"a": 3.611, "c": 6.776}, "sites": [["Nb", "2c", 0.25, 0.25, 0.3659], ["Cu", "2a", 0.75, 0.25, 0], ["Ge", "2c", 0.25, 0.25, 0.7572]], "relaxed_in": "r²SCAN", "starting_structure": "a calculated one from the Open Quantum Materials Database"}, "values": {"filled_shells": {"Nb 4d": {"electrons_per_atom": 4.4, "centre_eV": -2.6, "lower_mark_eV": -6.4, "upper_mark_eV": -0.6}, "Cu 3d": {"electrons_per_atom": 9.7, "centre_eV": -3.88, "lower_mark_eV": -5.2, "upper_mark_eV": -2.5}, "Ge 4s": {"electrons_per_atom": 1.3, "centre_eV": -10.07, "lower_mark_eV": -11.3, "upper_mark_eV": -5.7}, "Ge 4p": {"electrons_per_atom": 3.1, "centre_eV": -4.16, "lower_mark_eV": -6.4, "upper_mark_eV": -1.7}}, "states_at_the_fermi_level_per_eV_per_atom": 0.18, "mean_states_per_eV_per_atom_in_ranges_from_the_fermi_level": {"−1.5 to 0 eV": 0.39, "−0.3 to 0 eV": 0.2, "0 to 0.3 eV": 0.17, "0 to 1.5 eV": 0.51}, "shares_at_the_fermi_level_percent": {"Nb 4d": 77, "Ge 4p": 10, "Cu 3d": 6, "Ge 4s": 1, "the rest": 6}, "states_at_the_fermi_level_per_eV_per_atom_of_its_element": {"Nb 4d": 0.41, "Cu 3d": 0.031, "Ge 4s": 0.004, "Ge 4p": 0.056}}, "ground_state": {"method": "r²SCAN", "program": "our DFT code", "energy_above_hull_meV_per_atom": 0, "magnetic_order": "none"}, "notes_on_the_results": {"notes": ["Within 1.5 eV of the Fermi level the density of states, per eV and atom and averaged over about 0.1 eV, is highest (0.85) at +1.30 eV. Within 1.5 eV of the Fermi level it is lowest (0.14) at +0.10 eV."]}, "run_times": {"this_property": ["Our DFT code, r²SCAN single point with density of states (6 atoms, 600 k-points, 3,240-point k-mesh for the density of states): 37 s on 4 vCPUs (AMD EPYC)."]}}